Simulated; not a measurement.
{"formula": "GaV4Te4Se4", "space_group": "F-43m", "property": "band gap and magnetic moments under pressure", "method": {"name": "r²SCAN, from cells of slightly less and more volume with the shape and atoms relaxed, at 0 K", "program": "dft", "known_error": "In our tests of r²SCAN on nine mostly stiff crystals without moments, the gap's dE/d ln V was on average 1.0 eV from the measured one and its dE/dP 7 meV per GPa, though a soft crystal's error per GPa can be many times that, and those tests say nothing of a magnet's slopes."}, "notes": ["The slopes leave out spin–orbit coupling, which can change them.", "The remaining notes are on the crystal's structure and ground state.", "r²SCAN can choose the wrong magnetic order, or give one to a crystal that really has none."], "caution": "Some of these results are doubtful; see the notes after them.", "values": {"gap_slope_with_pressure_meV_per_GPa": 9.2, "gap_slope_with_log_volume_eV": -0.48, "least_direct_gap_slope_with_log_volume_eV": null, "log_moment_slope_with_log_volume": 0.47, "hydrostatic_bulk_modulus_GPa": 52.2}, "structure": {"cell": {"a": 10.748}, "sites": [["Ga", "4a", 0, 0, 0], ["V", "16e", 0.4014, 0.4014, 0.4014], ["Te", "16e", 0.1373, 0.1373, 0.1373], ["Se", "16e", 0.6257, 0.6257, 0.6257]], "relaxed_in": "r²SCAN", "starting_structure": "a calculated one, made by putting other elements into a structure from the Materials Project or the Crystallography Open Database and relaxing it with the learned potential PET-OMat"}, "ground_state": {"method": "r²SCAN", "program": "dft", "energy_above_hull_meV_per_atom": 36, "band_gap_eV": 0.3, "band_gap_with_spin_orbit_eV": 0.3, "magnetic_order": "ferromagnetic"}, "notes_on_the_results": {"notes": ["With 1% less and more volume (steps of 0.01 in ln V), and the shape and atoms relaxed, in the same magnetic order, the pressure changes by +0.54 and −0.51 GPa, which is a bulk modulus of 52.2 GPa.", "The r²SCAN gap changes by +5 meV when squeezed and by −5 meV when stretched, so dE/d ln V is −0.48 eV and dE/dP is 9.2 meV per GPa.", "The least direct gap changes by −17 meV when squeezed and by −11 meV when stretched. Those make no single slope. The squeezed side alone gives a dE/d ln V of 1.69 eV and the stretched side −1.13, and neither counts as a result.", "The integral of the spin density's size, which is 0.61 μB per atom, changes by −0.48% when squeezed and by +0.47% when stretched, so d ln m/d ln V is 0.47. The net moment doesn't change.", "A slope of under 1 eV in the volume is within the method's error, so even its sign is unsure.", "The remaining notes are on the crystal's structure and ground state.", "Without a U, the gap in r²SCAN of a compound with moments on an open d shell can be several times too narrow."]}, "run_times": {"this_property": ["r²SCAN relaxation in a fixed cell, 3 runs (13 atoms, 5×5×5 k-mesh, spin-polarised): from 17 s (2 steps) to 35 s (4 steps) on 16 vCPUs (AMD EPYC), summing to 74 s.", "r²SCAN single point with band energies, 3 runs (13 atoms, 5×5×5 k-mesh, bands at 10 k-points, spin-polarised): 32 to 33 s each on 4 vCPUs (AMD EPYC), summing to 97 s.", "Together these used 26 vCPU-minutes."]}}